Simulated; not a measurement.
{"formula": "BaLa2Ni", "space_group": "R3m", "property": "optical response and colour of a metal", "method": {"name": "r²SCAN", "program": "dft", "known_error": "In our tests on 21 metals, its reflectance near 633 nm missed the measured one by 4 percentage points in the median, but by 19 to 28 in copper, TiN and AuAl₂, and in an earlier test by 38 in VN."}, "notes": ["The spectrum is that of independent particles, without local fields or spin–orbit coupling. The free electrons' damping isn't calculated, but taken as 0.1 eV. The transitions between bands are smeared by 0.1 eV, and their lifetimes, which would smooth peaks and dips, are left out.", "A reflectance is a flat surface's at normal incidence, and the colour is that of its mirror reflection in daylight. They and ε are means over polarisations. The film is free-standing and has that mean ε, and the sunlight is AM1.5G. The sphere is far smaller than the wavelength, and a value for a range is a mean over photon energy.", "These are the figures of the magnetic order that is given, and can change much with that order. The plasma energy and colour can be far off if the moments are false. r²SCAN misplaces the f levels of La, so the transitions from or to them are unreliable.", "The lowest plasmon is taken as the first energy at which ε₁ rises through zero with an ε₂ under 2, or under 5 if that zero is sharp. The strongest peak of energy loss can lie far higher. Over 8 eV ε₁ often grazes zero, so the plasmon can be many eV wide, and another zero could have counted. Its energy hasn't been tested against measurement."], "caution": "The crystal's structure or ground state is in some doubt; see the notes after the results.", "structure": {"cell": {"a": 4.237, "c": 29.921}, "sites": [["Ba", "3a", 0, 0, 0], ["La", "3a", 0, 0, 0.2177], ["La", "3a", 0, 0, 0.4532], ["Ni", "3a", 0, 0, 0.8364]], "relaxed_in": "r²SCAN", "starting_structure": "a calculated one from the Alexandria database"}, "values": {"unscreened_plasma_energy_of_free_electrons_eV": 1.84, "least_unscreened_plasma_energy_over_polarisations_eV": 1.64, "polarisation_of_plasmon_and_onset": "across c", "lowest_plasmon_eV": 9.01, "interband_onset_eV": null, "reflectance_percent": {"450 nm": 48, "550 nm": 53, "633 nm": 57, "650 nm": 57}, "permittivity_at_633_nm": {"ε1": -5.0, "ε2": 15}, "interband_ε2": {"0.5 eV": 66, "0.75 eV": 53, "1 eV": 34, "1.25 eV": 25, "1.5 eV": 20, "2 eV": 14, "3 eV": 8.9, "5 eV": 2.7}, "plasmonic_quality_−ε1/ε2_at_633_nm": 0.34, "colour_CIELAB": {"L*": 78, "a*": 2, "b*": 6, "C*": 6}, "sunlight_absorbed_by_an_opaque_piece_percent": 42, "daylight_through_a_10_nm_film_percent": 35, "width_of_hyperbolic_range_eV": 0.0, "absorption_of_a_small_sphere_in_water_um2_per_um3": {"400 to 700 nm": 25, "700 to 1350 nm": 6.3}, "mean_interband_ε2_from_800_to_2500_nm": 38}, "ground_state": {"method": "r²SCAN", "program": "dft", "energy_above_hull_meV_per_atom": 79, "magnetic_order": "ferromagnetic", "kind_of_order_is_decided_in_this_method": false}, "notes_on_the_results": {"notes": ["The free electrons' plasma energy is 1.84 eV (1.9 across c and 1.6 along c). The plasmon is given for light polarised across c, where the crystal conducts best. That polarisation's ε₁ first rises through zero at 0.13 eV, but with an ε₂ of 227 that is too damped to count as a plasmon. The lowest zero that is sharp, or has little loss, is the plasmon at 9.01 eV.", "For light polarised across c, the ε₂ of the transitions between bands is already over 1 at 0.3 eV, the lowest energy that is looked at, so no onset is given. A clear window, in which it stays under 1 just above the plasmon, is looked for only where the plasmon lies under 5 eV.", "Between 0.5 and 5 eV, a small sphere of it in water absorbs with its most prominent peak at 4.87 eV, where its cross-section for each volume is 161 μm² per μm³ and ε is −3.0 + 3.1i for the polarisation that absorbs most. The sphere's plasmon needs ε₁ near −3.5 and a small ε₂.", "From 1.26 eV to 1.78 eV, ε₁ is negative for one polarisation and positive for another, and that is the widest of several such stretches. But to count as hyperbolic it has to be larger in size than ε₂ in both, and no such range is 0.05 eV wide. Within that stretch it comes nearest at 1.40 eV, where ε is −9.5 + 22i across c and 1.3 + 20i along c.", "The remaining notes are on the crystal's structure and ground state.", "The magnetic order is undecided, since a rougher run with opposed spins, which are slight within the atomic spheres, ended near or below parallel spins and wasn't followed up. DFT often gives a metal weak moments that the real one lacks, so this one's may not be real."]}, "run_times": {"this_property": ["r²SCAN single point with independent-particle optics (4 atoms, 1,728 k-points, 103 bands, k·p interpolation between the k-points, spin-polarised): 1.9 min on 16 vCPUs (AMD EPYC)."]}}